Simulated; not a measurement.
{"formula": "ScGaTeO6", "space_group": "P-31c", "property": "band gap", "method": {"name": "HSE06, without phonons or spin–orbit coupling, but for the values that name the coupling", "program": "dft"}, "notes": ["HSE06's band edges were sought on its k-mesh, at points where the ground state's bands lie at or near their edges, and where its own levels pointed to a narrower gap. So a place that symmetry doesn't fix is usually taken from those bands, and is only rough.", "The change that spin–orbit coupling makes to the gap is from HSE06 made self-consistent with it.", "Coordinates of k are in the reciprocal axes of the conventional cell."], "values": {"band_gap_eV": 5.26, "gap_type": "indirect", "valence_top_at": "near k = (0.19, 0.17, 0.05)", "conduction_bottom_at": "M", "least_direct_gap_eV": 5.32, "least_direct_gap_at": "Γ", "band_gap_with_spin_orbit_eV": 5.27, "least_direct_gap_with_spin_orbit_eV": 5.32}, "structure": {"cell": {"a": 5.038, "c": 9.15}, "sites": [["Sc", "2b", 0, 0, 0], ["Ga", "2c", "1/3", "2/3", 0.25], ["Te", "2d", "2/3", "1/3", 0.25], ["O", "12i", 0.0082, 0.3543, 0.6342]], "relaxed_in": "r²SCAN", "starting_structure": "a calculated one from the Alexandria database"}, "ground_state": {"method": "r²SCAN", "program": "dft", "energy_above_hull_meV_per_atom": 23, "band_gap_eV": 3.97, "band_gap_with_spin_orbit_eV": 3.98, "magnetic_order": "none"}, "notes_on_the_results": {"on_the_method": {"known_error": "In our tests on crystals other than halides to which it gave 4 to 6 eV, HSE06 missed 14 measured band gaps by 0.4 eV on average, nearly always too narrow, and 28 edges of absorption by as much, either way."}}, "run_times": {"this_property": ["HSE06 single point with band energies, 2 runs (18 atoms, 32 k-points): 18 s (bands at 2 k-points) and 18 s (bands at 1 k-point) on 16 vCPUs (AMD EPYC).", "HSE06+SOC single point with band energies (18 atoms, 32 k-points, bands at 1 k-point): 2.6 min on 16 vCPUs (AMD EPYC).", "Together these used 51 vCPU-minutes."]}}